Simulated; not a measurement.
{"formula": "La2Ir4Ge3As", "space_group": "P-4m2", "property": "optical response and colour of a metal", "method": {"name": "r²SCAN", "program": "dft", "known_error": "In our tests on 21 metals, its reflectance near 633 nm missed the measured one by 4 percentage points in the median, but by 19 to 28 in copper, TiN and AuAl₂, and in an earlier test by 38 in VN."}, "notes": ["The spectrum is that of independent particles, without local fields or spin–orbit coupling. The free electrons' damping isn't calculated, but taken as 0.1 eV. The transitions between bands are smeared by 0.1 eV, and their lifetimes, which would smooth peaks and dips, are left out.", "A reflectance is a flat surface's at normal incidence, and the colour is that of its mirror reflection in daylight. They and ε are means over polarisations. The film is free-standing and has that mean ε, and the sunlight is AM1.5G. The sphere is far smaller than the wavelength, and a value for a range is a mean over photon energy.", "r²SCAN misplaces the f levels of La, so the transitions from or to them are unreliable.", "The lowest plasmon is taken as the first energy at which ε₁ rises through zero with an ε₂ under 2, or under 5 if that zero is sharp. The strongest peak of energy loss can lie far higher. Over 8 eV ε₁ often grazes zero, so the plasmon can be many eV wide, and another zero could have counted. Its energy hasn't been tested against measurement."], "structure": {"cell": {"a": 4.322, "c": 10.023}, "sites": [["La", "2g", 0, 0.5, 0.2575], ["Ir", "1a", 0, 0, 0], ["Ir", "1b", 0.5, 0.5, 0], ["Ir", "2g", 0, 0.5, 0.6216], ["Ge", "1c", 0.5, 0.5, 0.5], ["Ge", "2g", 0, 0.5, 0.87], ["As", "1d", 0, 0, 0.5]], "relaxed_in": "r²SCAN", "starting_structure": "a calculated one from the Alexandria database"}, "values": {"unscreened_plasma_energy_of_free_electrons_eV": 3.36, "least_unscreened_plasma_energy_over_polarisations_eV": 1.51, "polarisation_of_plasmon_and_onset": "across c", "lowest_plasmon_eV": 16.56, "interband_onset_eV": null, "reflectance_percent": {"450 nm": 44, "550 nm": 46, "633 nm": 48, "650 nm": 49}, "permittivity_at_633_nm": {"ε1": 1.1, "ε2": 15}, "interband_ε2": {"0.5 eV": 40, "0.75 eV": 38, "1 eV": 35, "1.25 eV": 33, "1.5 eV": 22, "2 eV": 15, "3 eV": 12, "5 eV": 11}, "colour_CIELAB": {"L*": 73, "a*": 1, "b*": 2, "C*": 2}, "sunlight_absorbed_by_an_opaque_piece_percent": 47, "daylight_through_a_10_nm_film_percent": 31, "width_of_hyperbolic_range_eV": 0.0, "absorption_of_a_small_sphere_in_water_um2_per_um3": {"400 to 700 nm": 16, "700 to 1350 nm": 5.8}, "mean_interband_ε2_from_800_to_2500_nm": 33}, "ground_state": {"method": "r²SCAN", "program": "dft", "energy_above_hull_meV_per_atom": 0, "magnetic_order": "none"}, "notes_on_the_results": {"notes": ["The free electrons' plasma energy is 3.36 eV (4.0 across c and 1.5 along c). The plasmon is given for light polarised across c, where the crystal conducts best. That polarisation's ε₁ first rises through zero at 1.11 eV, but with an ε₂ of 23 that is too damped to count as a plasmon. The lowest zero that is sharp, or has little loss, is the plasmon at 16.56 eV.", "Up to 8 eV, the mean ε₂ of the transitions between bands has a local peak of 11 at 4.8 eV. For light polarised across c, the ε₂ of the transitions between bands is already over 1 at 0.3 eV, the lowest energy that is looked at, so no onset is given. A clear window, in which it stays under 1 just above the plasmon, is looked for only where the plasmon lies under 5 eV.", "At 633 nm, by axis, ε is 1.7 + 16i across c and −0.22 + 13i along c.", "The absorption of a small sphere of it in water has no strong, clear peak between 0.5 and 5 eV, but rises to 42 μm² per μm³ by 5 eV. The sphere's plasmon needs ε₁ near −3.5 and a small ε₂.", "From 0.3 eV, the lowest energy that is looked at, to 1.10 eV, ε₁ is negative for one polarisation and positive for another, and that is the widest of several such stretches. But to count as hyperbolic it has to be larger in size than ε₂ in both, and no such range is 0.05 eV wide. Within that stretch it comes nearest at 0.31 eV, where ε is −78 + 94i across c and 35 + 45i along c."]}, "run_times": {"this_property": ["r²SCAN single point with independent-particle optics (10 atoms, 294 k-points, 147-point k-mesh for the optics, 175 bands, k·p interpolation between the k-points): 99 s on 4 vCPUs (AMD EPYC)."]}}